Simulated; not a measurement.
{"formula": "Y2MgSb4", "space_group": "P-4m2", "property": "optical response and colour of a metal", "method": {"name": "r²SCAN+rVV10", "program": "dft", "known_error": "In our tests on 21 metals, its reflectance near 633 nm missed the measured one by 4 percentage points in the median, but by 19 to 28 in copper, TiN and AuAl₂, and in an earlier test by 38 in VN."}, "notes": ["The spectrum is that of independent particles, without local fields or spin–orbit coupling. The free electrons' damping isn't calculated, but taken as 0.1 eV. The transitions between bands are smeared by 0.1 eV, and their lifetimes, which would smooth peaks and dips, are left out.", "A reflectance is a flat surface's at normal incidence, and the colour is that of its mirror reflection in daylight. They and ε are means over polarisations. The film is free-standing and has that mean ε, and the sunlight is AM1.5G. The sphere is far smaller than the wavelength, and a value for a range is a mean over photon energy. The dip is the lowest clear local minimum from 390 to 750 nm, and its place is only rough.", "The lowest plasmon is taken as the first energy at which ε₁ rises through zero with an ε₂ under 2, or under 5 if that zero is sharp. The strongest peak of energy loss can lie far higher. Over 8 eV ε₁ often grazes zero, so the plasmon can be many eV wide, and another zero could have counted. Its energy hasn't been tested against measurement."], "structure": {"cell": {"a": 4.199, "c": 11.112}, "sites": [["Y", "2g", 0, 0.5, 0.2749], ["Mg", "1a", 0, 0, 0], ["Sb", "1c", 0.5, 0.5, 0.5], ["Sb", "1d", 0, 0, 0.5], ["Sb", "2g", 0, 0.5, 0.8272]], "relaxed_in": "r²SCAN+rVV10", "starting_structure": "a calculated one from the Alexandria database"}, "values": {"unscreened_plasma_energy_of_free_electrons_eV": 3.75, "least_unscreened_plasma_energy_over_polarisations_eV": 0.72, "polarisation_of_plasmon_and_onset": "across c", "lowest_plasmon_eV": 14.72, "interband_onset_eV": null, "reflectance_percent": {"450 nm": 43, "550 nm": 41, "633 nm": 41, "650 nm": 40}, "permittivity_at_633_nm": {"ε1": 7.8, "ε2": 12}, "dip_in_reflectance": {"wavelength_nm": 700, "reflectance_percent": 39}, "interband_ε2": {"0.5 eV": 30, "0.75 eV": 13, "1 eV": 9.2, "1.25 eV": 7.9, "1.5 eV": 8.0, "2 eV": 12, "3 eV": 13, "5 eV": 9.4}, "colour_CIELAB": {"L*": 71, "a*": 1, "b*": -2, "C*": 2}, "sunlight_absorbed_by_an_opaque_piece_percent": 51, "daylight_through_a_10_nm_film_percent": 33, "width_of_hyperbolic_range_eV": 0.93, "absorption_of_a_small_sphere_in_water_um2_per_um3": {"400 to 700 nm": 14, "700 to 1350 nm": 8.3}, "mean_interband_ε2_from_800_to_2500_nm": 12}, "ground_state": {"method": "r²SCAN+rVV10", "program": "dft", "energy_above_hull_meV_per_atom": 67, "magnetic_order": "none"}, "notes_on_the_results": {"notes": ["The free electrons' plasma energy is 3.75 eV (4.6 across c and 0.7 along c). The plasmon is given for light polarised across c, where the crystal conducts best. That polarisation's ε₁ first rises through zero at 1.64 eV, but with an ε₂ of 9.2 that is too damped to count as a plasmon. The lowest zero that is sharp, or has little loss, is the plasmon at 14.72 eV.", "Up to 8 eV, the mean ε₂ of the transitions between bands has a local peak of 15 at 3.7 eV. For light polarised across c, the ε₂ of the transitions between bands is already over 1 at 0.3 eV, the lowest energy that is looked at, so no onset is given. A clear window, in which it stays under 1 just above the plasmon, is looked for only where the plasmon lies under 5 eV.", "Between 0.5 and 5 eV, a small sphere of it in water absorbs with its most prominent peak at 1.55 eV, where its cross-section for each volume is 12 μm² per μm³ and ε is −1.8 + 9.2i for the polarisation that absorbs most. By 5 eV that cross-section has risen further, to 56. The sphere's plasmon needs ε₁ near −3.5 and a small ε₂.", "From 0.3 eV, the lowest energy that is looked at, to 1.23 eV the crystal is hyperbolic: ε₁ is negative for one polarisation and positive for another, and in both larger in size than ε₂. The loss matters least at 0.80 eV, where ε is −42 + 19i across c and 15 + 5.1i along c. Its upper end is set by the negative ε₁, and just beyond it ε is −9.6 + 9.9i across c."]}, "run_times": {"this_property": ["r²SCAN+rVV10 single point with independent-particle optics (7 atoms, 324 k-points, 162-point k-mesh for the optics, 111 bands, k·p interpolation between the k-points): 1.8 min on 4 vCPUs (AMD EPYC)."]}}